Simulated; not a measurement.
{"formula": "BaSn3O4", "space_group": "P-62c", "property": "quasiparticle band gap", "method": {"name": "G₀W₀ from r²SCAN, without phonons or spin–orbit coupling, but for the values that name the coupling", "program": "dft", "known_error": "In our tests on 25 oxides such as SnO₂, CaO and LaAlO₃, G₀W₀ from r²SCAN missed 12 measured band gaps by 0.4 eV on average, either way, and lay 0.3 above 13 edges of absorption."}, "notes": ["For the gap with spin–orbit coupling, each band edge is moved as the coupling moves it in r²SCAN.", "Excitons absorb light below this gap: by some tens of meV in a covalent semiconductor, by up to several tenths of an eV in an oxide, and by 1 to 4 eV where molecular ions or separate groups, such as NO₂⁻ or VO₄³⁻, hold them.", "The DFT code gives the quasiparticle levels, and our own scripts extrapolate them in plane waves and k-points and interpolate them onto a denser mesh of k-points."], "values": {"band_gap_eV": 3.11, "gap_type": "direct", "valence_top_at": "Γ", "conduction_bottom_at": "Γ", "least_direct_gap_eV": 3.11, "numerical_error_eV": 0.06, "quasiparticle_weight_at_valence_top": 0.77, "quasiparticle_weight_at_conduction_bottom": 0.8, "gap_between_the_same_states_in_r²SCAN_eV": 2.18, "gap_between_the_same_states_with_bare_exchange_eV": 7.8, "band_gap_with_spin_orbit_eV": 3.1, "least_direct_gap_with_spin_orbit_eV": 3.1}, "structure": {"cell": {"a": 7.706, "c": 6.069}, "sites": [["Ba", "2c", "1/3", "2/3", 0.25], ["Sn", "6h", 0.3464, 0.162, 0.25], ["O", "2d", "2/3", "1/3", 0.25], ["O", "6g", 0.3832, 0, 0]], "relaxed_in": "r²SCAN", "starting_structure": "a calculated one, made by putting other elements into a structure from the Materials Project or the Crystallography Open Database and relaxing it with the learned potential PET-OMat"}, "ground_state": {"method": "r²SCAN", "program": "dft", "energy_above_hull_meV_per_atom": 33, "band_gap_eV": 2.18, "band_gap_with_spin_orbit_eV": 2.17, "magnetic_order": "none"}, "notes_on_the_results": {"notes": ["On 27 k-points, with the screening and the empty bands cut off at 100 eV, G₀W₀'s gap is an unconverged 2.87 eV. Extrapolating the mesh, from 12 and 27 points, changes that by −0.01 eV. Extrapolating the basis, by runs with harder PAW files and cutoffs of up to 260 eV on a coarser mesh, and by a remainder that is fitted to higher cutoffs in small cells, changes it by +0.25 eV. The numerical error is about ±0.06 eV, mostly from the basis.", "Spin–orbit coupling changes r²SCAN's gap by under 0.02 eV."]}, "run_times": {"this_property": ["G₀W₀@r²SCAN quasiparticle energies with their ground state, 4 runs (16 atoms): from 15 s (2 k-points, 785 bands, 100 eV screening cutoff) to 67 s (12 k-points, 785 bands, 100 eV screening cutoff) on 4 vCPUs, summing to 3.1 min.", "G₀W₀@r²SCAN quasiparticle energies with their ground state, 2 runs (16 atoms): 32 s (3×3×3 k-mesh, 785 bands, 100 eV screening cutoff) and 36 s (2 k-points, 3,072 bands, 260 eV screening cutoff) on 16 vCPUs (AMD EPYC).", "r²SCAN single point with band energies (16 atoms, 36 k-points, bands at 6 k-points): 23 s on 4 vCPUs (Intel Xeon Platinum 8175M).", "r²SCAN+SOC single point with band energies (16 atoms, 36 k-points, with a search for the band edges over many further k-points): 13 s on 16 vCPUs (AMD EPYC).", "Together these used 35 vCPU-minutes."]}}